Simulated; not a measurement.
{"formula": "SrAgTeI", "space_group": "R-3m", "property": "spin–orbit splittings at the band edges", "method": {"name": "r²SCAN with spin–orbit coupling", "program": "dft", "known_error": "In our tests on 11 semiconductors with no atom heavier than tellurium, r²SCAN's split-off energies were typically 5% under the measured ones (in Carrier and Wei, arXiv:cond-mat/0403409), while its gaps are usually too narrow, and its spin splittings have had only one test against measurement (Sakano et al., arXiv:1205.3005)."}, "notes": ["The bands, and so the gap, were made self-consistent with spin–orbit coupling, with no atom moved.", "The crystal has an inversion, which with time reversal keeps every level twofold, so no band's spins are split.", "The remaining notes are on the crystal's structure and ground state.", "r²SCAN+rVV10 puts Cu's and Ag's filled d levels too high, so such a compound's gap is typically 0.6 to 1.1 eV too narrow, and can close.", "With spin–orbit coupling a gap in r²SCAN+rVV10 is usually too narrow, so it needn't be nearer the real one than the gap without."], "caution": "Some of these results are doubtful; see the notes after them.", "structure": {"cell": {"a": 4.681, "c": 44.051}, "sites": [["Ag", "6c", 0, 0, 0.188], ["Sr", "6c", 0, 0, 0.4131], ["Te", "6c", 0, 0, 0.1229], ["I", "6c", 0, 0, 0.2952]], "relaxed_in": "r²SCAN+rVV10", "starting_structure": "a calculated one from the Alexandria database"}, "values": {"r²SCAN_gap_without_the_coupling_eV": 2.24, "r²SCAN_gap_with_the_coupling_eV": 2.04, "valence_top_at": "Γ", "conduction_bottom_at": "Γ", "valence_spin_splitting_meV": 0, "valence_spin_splitting_coefficient_α_eV_Å": 0, "conduction_spin_splitting_meV": 0, "conduction_spin_splitting_coefficient_α_eV_Å": 0}, "ground_state": {"method": "r²SCAN+rVV10", "program": "dft", "energy_above_hull_meV_per_atom": 21, "magnetic_order": "none"}, "notes_on_the_results": {"notes": ["Without the coupling, the valence edge at Γ has three levels within 144 meV. With it, the second pair of levels there lies 104 meV lower than the first, and the third 437 meV lower. The closest fit to one threefold level has a split-off energy of 365 meV. That doesn't count as a value, since without the coupling another level lies only 253 meV beyond them, and may be among those pairs.", "Without the coupling, the conduction edge isn't a threefold level that lies clear of the other bands, so it gets no split-off energy."]}, "run_times": {"this_property": ["r²SCAN single point, 2 runs (8 atoms): 6 s (49 k-points) and 9 s (128 k-points) on 4 vCPUs (AMD EPYC).", "r²SCAN single point with band energies, 2 runs (8 atoms, 49 k-points): 9 s (bands at 7 k-points) and 14 s (bands at 35 k-points) on 4 vCPUs (AMD EPYC).", "r²SCAN+SOC single point with band energies (8 atoms, 49 k-points, with a search for the band edges over many further k-points): 8 s on 16 vCPUs (AMD EPYC).", "Together these used 4.7 vCPU-minutes."]}}